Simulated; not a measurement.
{"step": "Rh(MeCp)* → Rh* + (MeCp)*", "abbreviations": {"MeCp": "methylcyclopentadienyl, C6H7"}, "face": "Rh(211)", "about": "Part of a network of reactions for the thermal atomic layer deposition of Rh on itself. The slab was cut from the crystal at rev-vdW-DF2's lattice (a = 3.811 Å), and is 8.4 Å thick, with its lowest 50% of atoms held. It has (111) terraces three atoms wide, between (100) steps. In rev-vdW-DF2's tests of this slab with Cl, CO and an adatom, a finer k-mesh than the energies' moved an energy of adsorption by up to 0.02 eV (1.3%), a wider cell (where the site was the same) by 0.006 eV (0.4%), and more held layers by 0.03 eV (1.7%), where the percentages are of those energies' mean size. The clean slab has no moment in rev-vdW-DF2, but r²SCAN+rVV10 has a magnetic state that is 2 meV an atom lower, which isn't used.", "method": "Plane-wave PAW DFT in our DFT code. rev-vdW-DF2 made the structures and vibrations, from starts that learned potentials proposed, and r²SCAN+rVV10, optB88-vdW and RPBE are single points on those structures. optB88-vdW is close kin to rev-vdW-DF2, so their agreement shows little, and RPBE has no dispersion, so it binds large fragments too weakly. A star marks what is adsorbed. Each fragment is alone in its cell on a clean face, where a film that grows is crowded and rough. Energies are electronic, with no zero-point energy unless they say so. The slab is Rh72, with its lowest 36 atoms held, in a cell of 1.07 nm² by 25 Å, with a dipole correction. Its k-mesh is 2×2 shifted for structures and 3×3 for energies, which are extrapolated from a Gaussian smearing of 0.2 eV. Each energy had a search for lower electronic states. rev-vdW-DF2's also tested for a magnet, and the other methods have spin only where it found one. Wavenumbers are with the slab held still, so by the reduced mass the stretch of a bond to one of its atoms is too low, by up to about half where that atom is much the lighter. Reactants and products are each at their lowest found, and apart, from runs that aren't among those timed here. Atoms count as bonded within 1.22 times the sum of their covalent radii plus 0.1 Å, and hollows of different stacking aren't told apart.", "search": "The learned potential PET-MAD began 32 scans, and refined the lowest, which it also tried at 24 other places. Another learned potential climbed from 32 copies of the lowest tops. DFT tried 3 of the lowest paths, and a lower one may exist. Moves between sites and conformers are taken to be faster than the step. One calculator jumped between all these structures, which is the likely cause of any warning on its trajectory's energy.", "known_errors": ["Against 15 barriers of small molecules on Ru, Rh, Ir and NiAl, derived from measurements (three are those of functionals that match molecular beams, one of them RPBE), the mean absolute error was 0.41 eV (46% of the mean size) in rev-vdW-DF2, 0.50 (55%) in r²SCAN+rVV10, 0.35 (39%) in optB88-vdW and 0.16 (18%) in RPBE. On average rev-vdW-DF2 put the 7 from the gas 0.56 eV (77%) too low, the 5 splittings on the surface 0.29 eV (31%) too low and the 3 recombinations 0.28 eV (22%) too high. In rev-vdW-DF2, 29 differences between them of over 0.2 eV (0.87 on average) were 58% off, and 86% had the right sign. So rev-vdW-DF2 missed our pass mark (0.2 eV and 25%, with differences under 50% off and 85% right in sign). RPBE met it. Trends between faces are barely tested. No measured case had a halogen, a precursor or a large ligand, or was on Mo or a silicide.", "In all 26 whole reactions that were checked against tabulated enthalpies (of metal halides, carbonyls and RuO₄), all four methods put the way from the gaseous precursor to the film too far uphill, by a mean 1.6 to 1.9 eV a molecule (47% to 57% of the mean size). Their spread doesn't show this error, and how it's shared among the steps is unknown.", "A random 162 steps were searched again on PET-MAD alone, about three times as hard and from another seed. In rev-vdW-DF2 its top was over 0.1 eV lower (about 14% of a typical barrier) in 24, and that much higher in 11. Only 10 of the lower ones were converged saddles that lead to the products, and those were at most 0.5 eV lower.", "As a test of the program alone, VASP made r²SCAN+rVV10 single points on the same structures for 1099 steps of smaller fragments without spin. Its barriers differed from our DFT code's by a mean 0.004 eV (0.6% of their mean size), and by at most 0.03."], "outcome": "The top is a saddle that was converged on DFT's forces, with a negative curvature along its mode. DFT relaxations from its two sides gave the structures before and after it. Those could stop at 0.05 eV/Å, so either may be a shelf and no true minimum. The Rh–C distance is already 2.79 Å in the minimum before this saddle, which is past what counts as a bond. DFT also followed that first stretch, and its top lies 0.10 eV lower in rev-vdW-DF2.", "top_above_the_reactants_eV": {"rev-vdW-DF2": 0.48, "r²SCAN+rVV10": 0.5, "optB88-vdW": 0.47, "RPBE": 0.61, "range": "0.14 eV, 27% of their mean size (0.03 eV without RPBE)"}, "reaction_energy_eV": {"rev-vdW-DF2": 0.1, "r²SCAN+rVV10": 0.14, "optB88-vdW": 0.08, "RPBE": 0.1, "range": "0.06 eV, 57% of their mean size (0.06 eV without RPBE)", "signs": "agree"}, "rates": {"about": "By transition-state theory, at kT/h over the highest in free energy of the top and the two sides, with no tunnelling, diffusion or count of equivalent paths. Where two fragments meet, a constant is per site, and is to be multiplied by both coverages. The adsorbate's atoms vibrate harmonically on a rigid slab, with imaginary modes and those under 50 cm⁻¹ raised to that, which understates the entropy of what is loosely bound.", "°C": [200, 300, 400], "forward": {"rev-vdW-DF2_zero_point_change_to_the_top_eV": -0.02, "rev-vdW-DF2_prefactor_over_the_top_at_300_°C_per_s": "2.3e+12", "log10_rate_constant_per_s": {"rev-vdW-DF2": [7.5, 8.3, 8.9], "r²SCAN+rVV10": [7.2, 8.1, 8.8], "optB88-vdW": [7.5, 8.3, 9.0], "RPBE": [6.0, 7.2, 7.9], "range": [1.5, 1.1, 1.1], "range_without_RPBE": [0.3, 0.2, 0.2]}}, "backward": {"rev-vdW-DF2_zero_point_change_to_the_top_eV": -0.02, "rev-vdW-DF2_prefactor_over_the_top_at_300_°C_per_s": "2.3e+12", "log10_rate_constant_per_s": {"rev-vdW-DF2": [8.5, 9.2, 9.7], "r²SCAN+rVV10": [8.6, 9.3, 9.7], "optB88-vdW": [8.4, 9.1, 9.6], "RPBE": [7.1, 8.1, 8.7], "range": [1.5, 1.2, 1.0], "range_without_RPBE": [0.2, 0.2, 0.1]}}}, "in_rev-vdW-DF2": {"apart": {"Rh(MeCp)*": "Rh to 5 Rh; C to 1 Rh (×4)", "Rh*": "Rh to 5 Rh", "(MeCp)*": "C to 1 Rh (×5)"}, "along_the_path": {"before": {"eV_against_the_top_on_the_structures_mesh": -0.12, "parting_Rh1–C13_Å": 2.79, "bonded": "Rh to 5 Rh; C to 1 Rh (×5)"}, "top": {"eV_against_the_top_on_the_structures_mesh": 0.0, "parting_Rh1–C13_Å": 2.87, "bonded": "Rh to 5 Rh; C to 1 Rh (×5)"}, "after": {"eV_against_the_top_on_the_structures_mesh": -0.01, "parting_Rh1–C13_Å": 2.87, "bonded": "Rh to 5 Rh; C to 1 Rh (×5)"}}, "at_the_top": {"bonds_to_the_slab_Å": {"Rh1–Rh(s)": [2.53, 2.54, 2.59, 2.65, 2.66], "C6–Rh(s)": [2.12], "C7–Rh(s)": [2.43], "C9–Rh(s)": [2.15], "C11–Rh(s)": [2.18], "C13–Rh(s)": [2.23]}, "own_bonds_Å": {"C2–C6": 1.51, "C6–C7": 1.46, "C7–C9": 1.44, "C9–C11": 1.48, "C6–C13": 1.49, "C11–C13": 1.44}, "bader_charge_e": -0.16, "bader_charges_e": {"Rh1": 0.01, "C2": 0.03, "C6": -0.06, "C7": -0.1, "C9": -0.09, "C11": -0.09, "C13": -0.11}, "work_function_eV": {"clean": 5.15, "with_it": 4.25}, "d_band_centre_of_the_bonded_atoms_when_clean_eV": -1.78, "largest_move_of_a_slab_atom_Å": 0.16, "wavenumbers_cm-1": "27i 84 119 120 130 172 179 200 267 292 344 364 561 580 644 745 759 765 811 860 870 928 939 993 1000 1021 1143 1188 1245 1278 1331 1352 1358 1417 1424 2897 2958 2993 3050 3062 3072 3087", "structure_Å": "Rh1 0.00 0.00 0.72; C2 -2.98 -0.49 3.01; H3 -3.06 -0.90 4.03; H4 -2.27 0.35 3.05; H5 -3.96 -0.09 2.72; C6 -2.51 -1.56 2.05; C7 -3.40 -2.63 1.62; H8 -4.49 -2.59 1.73; C9 -2.67 -3.87 1.49; H10 -3.12 -4.85 1.62; C11 -1.26 -3.58 1.87; H12 -0.60 -4.35 2.26; C13 -1.17 -2.18 2.19; H14 -0.41 -1.76 2.86; Rh(s) 1.06 -0.84 -1.42; Rh(s) -1.07 0.89 -1.40; Rh(s) 1.37 1.71 -0.66; Rh(s) -2.45 -0.79 0.08; Rh(s) -0.35 -2.58 0.16; Rh(s) -2.81 -3.42 -0.60"}}, "notes_on_the_results": {"doubts": ["Rh(MeCp)* has a ring that lies on the slab, and holds its Rh by only one carbon, so it's well on the way to splitting."]}, "run_times": ["a search for a fragment's poses with the learned potential PET-MAD (86 atoms): 648 s on 16 vCPUs (AMD EPYC).", "a search for a step's saddles with the learned potential PET-MAD (86 atoms): 1,230 s on 16 vCPUs (AMD EPYC).", "rev-vdW-DF2 search for a saddle and its ends in our DFT code, with the learned potential PET-MAD choosing the steps, 2 runs (86 atoms): 1,222 to 1,474 s each on 16 vCPUs (Intel Xeon).", "rev-vdW-DF2 relaxation of a slab in our DFT code (72 atoms): 34 s on 16 vCPUs (AMD EPYC).", "rev-vdW-DF2 single point on a slab in our DFT code, with a search for lower electronic states, 3 runs (72 to 86 atoms): 25 to 702 s each on 16 vCPUs (AMD EPYC, Intel Xeon).", "r²SCAN+rVV10 single point on a slab in our DFT code, with a search for lower electronic states, 2 runs (72 to 86 atoms): 122 to 168 s each on 16 vCPUs (AMD EPYC).", "optB88-vdW single point on a slab in our DFT code, with a search for lower electronic states, 2 runs (72 to 86 atoms): 38 to 177 s each on 16 vCPUs (AMD EPYC, Intel Xeon).", "RPBE single point on a slab in our DFT code, with a search for lower electronic states, 2 runs (72 to 86 atoms): 29 to 72 s each on 16 vCPUs (AMD EPYC, Intel Xeon).", "searches for saddles and their ends with a learned potential, and not DFT (86 atoms): 33 s on one shared H100.", "rev-vdW-DF2 force constants of an adsorbate by finite differences in our DFT code, 3 runs (86 atoms): 535 to 610 s each on 16 vCPUs (AMD EPYC)."]}